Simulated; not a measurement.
{"film": "amorphous In–Ga–Zn oxide (In:Ga:Zn = 3:1:2)", "defect": "an oxygen vacancy", "method": "Plane-wave PAW DFT in VASP 6.6.1, with the potentials In_d, Ga_d_GW, Zn, O and H, at 450 eV, in a periodic amorphous cell of about 72 metal atoms, made self-consistent at the one k-point (¼, ¼, ¼). Each run begins with a rough one in PBEsol, which in a charged cell gives a BRMIX warning, as it starts from neutral atoms. Every run is a single point at a structure that r²SCAN relaxed in our DFT code, in a cell that a learned potential had quenched. A defect's structure is a minimum from a search about one site. It needn't be the lowest there, nor its charge the stable one. The cell has one defect for about 100 O, and a uniform background cancels any charge. Its O are matched to the perfect film's by the least movement, which also names any vacant site, and a distance from the defect is from the nearest of that site and its H. The O K edge is the absorption of X-rays by one O's 1s electron, in the dipole approximation, as the mean of three polarisations. The cell is made self-consistent, without spin, with a whole 1s electron or half of one taken from that O and from the cell, in the meta-GGA r²SCAN or LAK. With that density held, the empty levels are found at four special k-points. A line's energy is its level, plus the cost in total energy of the whole hole in the same functional, plus one constant for each method, which puts crystalline ZnO's highest peak at 537.6 eV, the median of seven published spectra, which span 1.1 eV. Lines are Gaussians, 1 eV wide at half height, and there are no vibrations or excitations of a second electron. Everything is for 528 to 548 eV. The edge is where the cross-section first reaches 0.25 Mb, the mean energy is weighted by it, and a peak is a maximum that stands out by 3% of the highest. An initial-state shift is the depth of r²SCAN's 1s level with no hole, less the mean in the perfect cell. For that, the levels of the half of the atoms that lie furthest from the defect are aligned with the perfect cell's. The O is the hydroxyl's, or at a vacancy the one within 4 Å whose level the vacancy changes most, up or down. It's compared with the O at the same site of the perfect film. A film's spectrum would be the mean over all its O. In, Ga and Zn count as bonded to O within 2.65, 2.35 and 2.5 Å, and to H within 2.45, 2.2 and 2.25, and H to O within 1.3.", "film's_making": "The film is modelled by 7 cubic, periodic and stoichiometric cells of 168 atoms, with no surface and no hydrogen of their own. A learned potential cooled each from a melt, at 10 K/ps from 1,900 to 700 K, at no pressure. 1 more of this film's cells was dropped for beginning to crystallise. r²SCAN relaxed the cells to zero pressure, though a cube keeps a shear stress of about 1 GPa, and aged them: it put a vacancy (neutral, and +2) or a proton at each O, or a hydride beside each metal atom, relaxed, undid that and relaxed again, and kept any form that was over 0.04 eV lower with no O–O or metal–metal bond. A wider search can still find lower ones. A sputtered or ALD film isn't made so, and its structure may differ.", "known_errors": "At three sites in r²SCAN with a whole hole, a 3×3×3 mesh in place of the four k-points changed the cross-section by 1% on average, and moved the edge and peaks by at most 0.1 eV, though a faint peak can come or go. No larger cell was tried, and no second code has repeated a spectrum.", "lab_check": "Six measured peaks of crystalline β-Ga₂O₃, In₂O₃ and Mg(OH)₂ were compared with our nearest ones. On the scale that we had fixed beforehand, from the highest peaks of ZnO and MgO, r²SCAN's with a whole hole were 1.0 eV off on average, or 30% of the peaks' spacing, which misses our bar of 15%. That matched different peaks of MgO, so after seeing the spectra we set the scale here on ZnO alone. On it the miss is 0.5 eV (15%) with a whole hole in either functional, which is no fresh test. Half a hole does as well on the oxides, but gives no separate first peak in the hydroxide. The heights weren't checked, and we found no measured spectrum of a film like these or of a defect.", "series": "O K edges: oxygen vacancies in amorphous In–Ga–Zn oxide (In:Ga:Zn = 3:1:2)", "cell": {"name": "cell 3, site 132", "atoms_with_no_defect": "In36 Ga12 Zn24 O96", "side_Å": 13.04, "film's_density_g/cm³": 6.19}, "charge": "0", "metals_about_the_vacant_site_in_the_perfect_film": "InGaZn2", "atoms_within_4_Å_of_the_defect_or_described_below,_by_their_numbers_in_this_cell,_xyz_in_Å": "the vacant site: 0.00 0.00 0.00; Ga 37: 1.56 0.65 -0.49; Zn 52: -0.22 1.65 0.81; Zn 62: 0.23 -1.79 -1.54; In 2: -1.84 -0.89 1.47; O 159: 1.41 -0.46 -2.07; O 160: -2.80 0.18 0.02; O 115: -1.00 0.90 2.53; O 129: 2.82 0.49 0.80; O 81: -1.39 2.70 -0.52; O 111: 0.47 -3.14 -0.17; O 107: -0.40 -1.85 2.65; In 33: -2.61 1.33 -1.70; O 126: 2.26 2.18 -1.49; O 85: -1.02 1.53 -3.01; In 21: 0.28 2.84 -2.09; O 73: -2.50 -2.57 0.32; O 156: 0.73 3.23 1.42; Zn 56: 0.87 -3.06 1.75; Zn 68: 0.25 -0.30 3.70; O 136: -1.06 -2.88 -2.48", "about_this_form": ["In r²SCAN this form's highest filled level lies 0.3 to 0.7 eV under the conduction edge. ", "The perfect film here is a lower form of the cell, to which the search for this defect led."], "O": "atom 111", "is": "the most changed O within 4 Å", "neighbours_(and_how_many_O_each_metal_has)": "Zn at 1.94 Å (3 O), Zn at 1.97 Å (4 O), Zn at 1.99 Å (4 O), Zn at 2.00 Å (4 O)", "from_the_defect_Å": 3.18, "in_the_perfect_film": "Zn at 1.96 Å (4 O), Zn at 1.97 Å (4 O), Zn at 1.98 Å (4 O), Zn at 2.01 Å (4 O)", "moved_from_there_Å": 0.04, "initial-state_shift_in_r²SCAN_eV": 0.27, "of_which_the_change_from_the_perfect_film_eV": 0.28, "absorption_in_the_perfect_film": {"cross-section_in_Mb_at_every_0.5_eV_from_528_eV": {"r²SCAN, whole hole": "0.00 0.00 0.00 0.00 0.00 0.01 0.03 0.08 0.15 0.28 0.49 0.66 0.77 0.89 1.02 1.18 1.25 1.28 1.12 0.80 0.66 0.61 0.55 0.48 0.45 0.46 0.53 0.55 0.49 0.43 0.38 0.31 0.28 0.28 0.27 0.28 0.30 0.30 0.28 0.29 0.32", "r²SCAN, half a hole": "0.00 0.00 0.00 0.00 0.01 0.04 0.07 0.12 0.19 0.32 0.45 0.52 0.62 0.72 0.92 1.15 1.36 1.48 1.30 1.07 0.95 0.87 0.77 0.66 0.61 0.69 0.75 0.69 0.60 0.54 0.45 0.40 0.36 0.33 0.33 0.35 0.34 0.31 0.32 0.34 0.37", "LAK, whole hole": "0.00 0.00 0.00 0.00 0.00 0.01 0.04 0.09 0.17 0.32 0.53 0.67 0.77 0.89 1.05 1.18 1.22 1.25 1.02 0.71 0.61 0.56 0.51 0.47 0.44 0.46 0.52 0.52 0.46 0.41 0.36 0.30 0.27 0.27 0.26 0.27 0.30 0.29 0.28 0.29 0.31"}, "peaks_in_eV_(and_Mb)": {"r²SCAN, whole hole": "536.4 (1.28), 541.3 (0.55)", "r²SCAN, half a hole": "536.4 (1.49), 541.0 (0.75)", "LAK, whole hole": "536.4 (1.25), 541.2 (0.53)"}, "edge_eV": {"r²SCAN, whole hole": 532.42, "r²SCAN, half a hole": 532.24, "LAK, whole hole": 532.31}, "mean_energy_eV": {"r²SCAN, whole hole": 538.39, "r²SCAN, half a hole": 538.71, "LAK, whole hole": 538.31}}, "absorption_with_the_defect": {"cross-section_in_Mb_at_every_0.5_eV_from_528_eV": {"r²SCAN, whole hole": "0.00 0.00 0.00 0.00 0.00 0.01 0.04 0.12 0.28 0.43 0.52 0.60 0.69 0.79 0.85 0.97 1.12 1.20 1.22 0.95 0.66 0.58 0.61 0.58 0.49 0.48 0.54 0.59 0.55 0.43 0.34 0.30 0.28 0.26 0.26 0.26 0.28 0.31 0.31 0.31 0.33", "r²SCAN, half a hole": "0.00 0.00 0.00 0.00 0.01 0.03 0.09 0.21 0.36 0.45 0.49 0.53 0.59 0.66 0.78 0.96 1.12 1.36 1.43 1.15 0.89 0.84 0.83 0.72 0.64 0.70 0.81 0.79 0.66 0.52 0.43 0.38 0.35 0.33 0.31 0.32 0.33 0.33 0.33 0.36 0.38", "LAK, whole hole": "0.00 0.00 0.00 0.00 0.00 0.01 0.05 0.16 0.32 0.44 0.53 0.59 0.67 0.78 0.86 0.98 1.10 1.19 1.15 0.85 0.60 0.55 0.58 0.54 0.47 0.48 0.54 0.57 0.52 0.41 0.33 0.29 0.26 0.26 0.26 0.25 0.28 0.30 0.30 0.31 0.33"}, "peaks_in_eV_(and_Mb)": {"r²SCAN, whole hole": "536.8 (1.23), 541.5 (0.59)", "r²SCAN, half a hole": "536.8 (1.45), 541.2 (0.82)", "LAK, whole hole": "536.7 (1.21), 541.4 (0.58)"}, "edge_eV": {"r²SCAN, whole hole": 531.92, "r²SCAN, half a hole": 531.64, "LAK, whole hole": 531.78}, "mean_energy_eV": {"r²SCAN, whole hole": 538.44, "r²SCAN, half a hole": 538.71, "LAK, whole hole": 538.36}}, "change_from_the_perfect_film_eV": {"edge": {"r²SCAN, whole hole": -0.5, "r²SCAN, half a hole": -0.6, "LAK, whole hole": -0.52}, "mean energy": {"r²SCAN, whole hole": 0.05, "r²SCAN, half a hole": 0.0, "LAK, whole hole": 0.05}}, "run_times": ["r²SCAN ground state, with core levels and field gradients, in VASP, 2 runs (167 to 168 atoms): 539 to 671 s each on 16 vCPUs (AMD EPYC).", "r²SCAN single point with a core hole, and its absorption at that density, in VASP, 2 runs (167 to 168 atoms): 1,420 to 2,740 s each on 16 vCPUs (AMD EPYC, Intel Xeon).", "r²SCAN single point with half a core hole, and its absorption at that density, in VASP, 2 runs (167 to 168 atoms): 2,465 to 2,787 s each on 16 vCPUs (Intel Xeon).", "LAK single point with a core hole, and its absorption at that density, in VASP, 2 runs (167 to 168 atoms): 2,292 to 2,852 s each on 16 vCPUs (AMD EPYC).", "LAK ground state, with core levels and field gradients, in VASP, 2 runs (167 to 168 atoms): 694 to 858 s each on 16 vCPUs (AMD EPYC, Intel Xeon)."]}